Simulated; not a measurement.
{"formula": "Ni2CuSb", "space_group": "I4/mmm", "property": "orbital make-up of the electronic states", "method": {"name": "r²SCAN, with Löwdin's projections of the states", "program": "our DFT code", "known_error": "In our tests on 61 crystals, our DFT code and VASP agreed within 0.05 eV on a centre and 1 point on a share nine times in ten, but another choice of orbitals often changes a share by 10 to 60% of itself, and typically moves a centre by 0.1 eV, or by 0.3 for an early metal's d and 0.7 for a metal's p."}, "notes": ["Our DFT code projects the states on free atoms' orbitals, made orthogonal by Löwdin's method, and our own script averages over energy, so counts and shares are approximate.", "A shell's centre is the mean energy of the middle 80% of its filled states, over all its element's atoms, and its marks are the means around their 10% and 90% points. Its count includes its share of the bonds, so a formally empty shell has one too.", "Energies are from the Fermi level, and states are counted down to −12 eV, or −17 for Sb 5s and Sb 5p. A shell may have gaps between its marks, so its centre is a mean and needn't be a level. Weight in a distant band can pull a mark far out, and the centre too.", "Densities of states are of both spins, and are converged to about 5%, except beside narrow peaks and in dips. Those at the Fermi level are averaged over about 0.1 eV, so beside a steep edge they take in its tail.", "The rest of the states lies in shells that aren't named, such as most elements' outer s, or in no orbital, as between the atoms. Most metals' empty p shells aren't projected on, so their neighbours' counts and shares take in part of that weight.", "These states are calculated without spin–orbit coupling, which would split Sb 5p."], "structure": {"cell": {"a": 4.203, "c": 5.886}, "sites": [["Ni", "4d", 0, 0.5, 0.25], ["Cu", "2a", 0, 0, 0], ["Sb", "2b", 0, 0, 0.5]], "relaxed_in": "r²SCAN", "starting_structure": "a calculated one from the Alexandria database"}, "values": {"filled_shells": {"Ni 3d": {"electrons_per_atom": 9.0, "centre_eV": -1.99, "lower_mark_eV": -4.0, "upper_mark_eV": -0.8}, "Cu 3d": {"electrons_per_atom": 9.8, "centre_eV": -3.13, "lower_mark_eV": -4.4, "upper_mark_eV": -1.7}, "Sb 5s": {"electrons_per_atom": 1.6, "centre_eV": -11.13, "lower_mark_eV": -12.4, "upper_mark_eV": -5.9}, "Sb 5p": {"electrons_per_atom": 3.8, "centre_eV": -5.2, "lower_mark_eV": -7.4, "upper_mark_eV": -1.6}}, "states_at_the_fermi_level_per_eV_per_atom": 0.47, "mean_states_per_eV_per_atom_in_ranges_from_the_fermi_level": {"−1.5 to 0 eV": 1.26, "−0.3 to 0 eV": 0.53, "0 to 0.3 eV": 0.42, "0 to 1.5 eV": 0.29}, "shares_at_the_fermi_level_percent": {"Ni 3d": 58, "Sb 5p": 20, "Cu 3d": 7, "Sb 5s": 3, "the rest": 12}, "states_at_the_fermi_level_per_eV_per_atom_of_its_element": {"Ni 3d": 0.54, "Cu 3d": 0.12, "Sb 5s": 0.058, "Sb 5p": 0.37}}, "ground_state": {"method": "r²SCAN", "program": "our DFT code", "energy_above_hull_meV_per_atom": 67, "magnetic_order": "none"}, "notes_on_the_results": {"notes": ["Within 1.5 eV of the Fermi level the density of states, per eV and atom and averaged over about 0.1 eV, is highest (3.10) at −1.30 eV. It stays above half of that from −2.43 to −1.12 eV, which reaches beyond those 1.5 eV. Within 1.5 eV of the Fermi level it is lowest (0.16) at the upper end of that range.", "The remaining notes are on the crystal's structure and ground state.", "The crystal's structure is within 0.1 Å of space group Fm-3m."]}, "run_times": {"this_property": ["Our DFT code, r²SCAN single point with density of states (4 atoms, 12×12×12 k-mesh, 22×22×22 k-mesh for the density of states): 66 s on 4 vCPUs (Intel Xeon)."]}}